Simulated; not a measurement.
{"material": "amorphous Ti₀.₆Y₀.₄O₁.₈ on monolayer WS₂", "family": "amorphous insulators on monolayer channels", "design": {"channel": "WS2", "host": "Ti", "guest": "Y", "share": 0.4, "nitrogen": 0}, "what": "one periodic stack of amorphous Ti₀.₆Y₀.₄O₁.₈ and monolayer WS₂, with two interfaces", "formula": "Ti24W12Y16H8O76S24", "method": "A stack is periodic, with one perfect trigonal prismatic sheet of 12 formula units between the two faces of a film of the insulator. The film was melted and quenched alone by the learned potential PET-MAD, with every mass set to 25 u, and four hydrogens on each face, which extra anions balance (two H₂O in an oxide). Restraints kept it within 21 Å, the anions apart, and each hydrogen on an anion near its face. That potential, with D3's dispersion, laid the sheet on the film and set the stack's height. Then r²SCAN+rVV10 relaxed its atoms for up to about eight steps at Γ, and r²SCAN at one other k-point lined up the sheet and the film's middle by the potentials at their atoms. The insulator's edges are medians over 6 cells of the glass alone, which PET-MAD quenched and r²SCAN relaxed. They are from PBE0 with 1/ε∞ of exact exchange, in one snapshot of PET-MAD's zero-point and 300 K vibrations. The sheet is cut from the 2H crystal, as r²SCAN+rVV10 relaxes that. Its edges are the free sheet's in HSE06, each moved as spin–orbit coupling moves r²SCAN's. The code is our DFT code, but for the crystal, the spin–orbit shifts and the glass's ε∞, which are VASP's.", "check_against_measurements": {"summary": "This method failed its check, against 20 barriers for holes by photoemission on MoS₂ and WS₂ of one or more layers. A change of insulator was 1.31 eV off (root mean square), where 0.5 was allowed and predicting no change gives 1.28. The values were 1.0 eV off, and the worst, one each of TiO₂ and ZnO, 2.5 eV. Three changes of channel on silica were 0.95 eV off, against 0.57. Six conduction edges by internal photoemission were from 0.4 eV too low to 1.4 eV too high. These figures are from before hydrogen was tethered to the anions in the melt. The channel's gap, which the barrier for electrons subtracts, is unchecked, as are the density, the permittivity and the bonds.", "properties": {}}, "caveats": ["The barriers rest on the dipoles of the film's faces, which the potential and the assumed amount of hydrogen set, and the standard errors leave that out. The potential feels no long-range field, and nothing keeps a film unpolarised. So a stack's barriers are for the film's middle, between faces whose own can differ by 2 eV. An insulator that is grown on a sheet may meet it quite differently, and its screening of the sheet's gap isn't included.", "A stack has a gap if r²SCAN gives it over 0.3 eV at its one k-point. The others are averaged in, and the mean is unsound if they are the majority.", "By our own rule, a cell is partly crystallised if its cations' strongest Bragg peak is over half a perfect crystal's. Glassy ones have 0.15 to 0.4 of it, and some lie between.", "The hybrid's gaps of these glasses can miss those of real films by about 2 eV either way. Silica's is 9.9 eV against a measured 8.9 (Afanas'ev and Stesmans, 2000).", "The quick quench leaves defects in some films, such as molecules of water, or silicon with under four anions."], "this_stack": {"electron_barrier_ev": 0.592, "hole_barrier_ev": 2.407, "r2scan_gap_at_one_k_point_ev": 1.849}, "mean_of_all_stacks": {"electron_barrier_ev": 1.082, "hole_barrier_ev": 1.915, "percent_with_a_gap": 100.0}, "partly_crystallised": false, "strongest_bragg_peak_of_the_cations": 0.264, "closest_pair_across_without_hydrogen": {"atoms": "S–O", "angstrom": 2.83}, "hydrogens_on_no_anion": 0, "oxygens_with_two_or_more_hydrogens": 1, "quench_ps": 15.3, "structure_from_learned_potential": {"lattice_angstrom": [[10.97, 0.0, 0.0], [-5.485, 9.5, 0.0], [0.0, 0.0, 23.007]], "sites_fractional": [["W", 0.1756, 0.6855, 0.0507], ["S", 0.8434, 0.3531, 0.9827], ["S", 0.8425, 0.3533, 0.1185], ["W", 0.3427, 0.0197, 0.0499], ["S", 0.0097, 0.6859, 0.9827], ["S", 0.0084, 0.6872, 0.1179], ["W", 0.1764, 0.1868, 0.0499], ["S", 0.8426, 0.8541, 0.9809], ["S", 0.8418, 0.8524, 0.1168], ["W", 0.3423, 0.5194, 0.0495], ["S", 0.0108, 0.1879, 0.9819], ["S", 0.01, 0.1864, 0.1182], ["W", 0.5097, 0.8544, 0.0488], ["S", 0.1753, 0.5198, 0.9823], ["S", 0.1776, 0.52, 0.1183], ["W", 0.5096, 0.3534, 0.0505], ["S", 0.1771, 0.0201, 0.9816], ["S", 0.1758, 0.0195, 0.1174], ["W", 0.6759, 0.6863, 0.0485], ["S", 0.3442, 0.3533, 0.9819], ["S", 0.3427, 0.354, 0.118], ["W", 0.844, 0.021, 0.0496], ["S", 0.5074, 0.6866, 0.9816], ["S", 0.511, 0.6891, 0.1151], ["W", 0.6768, 0.1868, 0.0501], ["S", 0.3409, 0.8519, 0.9827], ["S", 0.344, 0.8537, 0.1177], ["W", 0.8422, 0.5191, 0.0502], ["S", 0.51, 0.1871, 0.9829], ["S", 0.5095, 0.1861, 0.1181], ["W", 0.0094, 0.8538, 0.0495], ["S", 0.6757, 0.5178, 0.9818], ["S", 0.6761, 0.5218, 0.1178], ["W", 0.0099, 0.3531, 0.0506], ["S", 0.6775, 0.0213, 0.9819], ["S", 0.6761, 0.0194, 0.1175], ["O", 0.4019, 0.807, 0.5337], ["Ti", 0.1364, 0.0605, 0.754], ["O", 0.6186, 0.7768, 0.5786], ["O", 0.1135, 0.8822, 0.4765], ["O", 0.6823, 0.5898, 0.2914], ["Y", 0.0708, 0.361, 0.8037], ["O", 0.9714, 0.9036, 0.7805], ["Ti", 0.4284, 0.5104, 0.8309], ["O", 0.1223, 0.4964, 0.3669], ["O", 0.3097, 0.8523, 0.4224], ["Ti", 0.0589, 0.0165, 0.4924], ["O", 0.3222, 0.1399, 0.4231], ["O", 0.4997, 0.0155, 0.8858], ["Y", 0.2434, 0.6714, 0.601], ["Y", 0.0067, 0.5104, 0.4455], ["Ti", 0.1202, 0.62, 0.3101], ["O", 0.5076, 0.7761, 0.4113], ["Ti", 0.3855, 0.2015, 0.4946], ["O", 0.2579, 0.9709, 0.7221], ["Y", 0.3684, 0.5363, 0.4319], ["Ti", 0.1846, 0.3542, 0.548], ["O", 0.2149, 0.8665, 0.59], ["Y", 0.7224, 0.8418, 0.4373], ["Y", 0.273, 0.0667, 0.632], ["O", 0.6714, 0.4397, 0.604], ["Ti", 0.1692, 0.3884, 0.3129], ["O", 0.0224, 0.2082, 0.3046], ["O", 0.8996, 0.8841, 0.5311], ["O", 0.5874, 0.6115, 0.4743], ["O", 0.7564, 0.4178, 0.4022], ["O", 0.2696, 0.7966, 0.3152], ["Y", 0.9891, 0.7304, 0.5576], ["O", 0.186, 0.6909, 0.7044], ["O", 0.712, 0.6781, 0.761], ["O", 0.1838, 0.0805, 0.3269], ["O", 0.327, 0.3476, 0.2845], ["O", 0.8267, 0.72, 0.6266], ["O", 0.5832, 0.6614, 0.8641], ["O", 0.4435, 0.8305, 0.6581], ["Ti", 0.6523, 0.4923, 0.4263], ["O", 0.2551, 0.432, 0.8585], ["Ti", 0.4472, 0.8692, 0.3645], ["O", 0.1495, 0.2483, 0.6216], ["O", 0.9929, 0.0001, 0.4168], ["O", 0.509, 0.1102, 0.6412], ["O", 0.0827, 0.1952, 0.7471], ["Ti", 0.4321, 0.2334, 0.7739], ["O", 0.1861, 0.4726, 0.4906], ["O", 0.7173, 0.9062, 0.8069], ["O", 0.9548, 0.853, 0.3123], ["O", 0.5061, 0.3927, 0.8203], ["O", 0.0157, 0.664, 0.3702], ["O", 0.9573, 0.4764, 0.7817], ["O", 0.8833, 0.2804, 0.4535], ["Ti", 0.7911, 0.8728, 0.6012], ["Y", 0.5725, 0.9874, 0.576], ["Ti", 0.9007, 0.8138, 0.7075], ["O", 0.8921, 0.1822, 0.8439], ["O", 0.6346, 0.3782, 0.725], ["Y", 0.5701, 0.7741, 0.7255], ["O", 0.4771, 0.6204, 0.2294], ["O", 0.8135, 0.0542, 0.5951], ["O", 0.0522, 0.9647, 0.6735], ["O", 0.7221, 0.2232, 0.5482], ["O", 0.2235, 0.1034, 0.5413], ["Ti", 0.6945, 0.5277, 0.6711], ["O", 0.952, 0.5993, 0.269], ["Ti", 0.8541, 0.6686, 0.3265], ["Ti", 0.3112, 0.2471, 0.3577], ["O", 0.0941, 0.4197, 0.7028], ["Ti", 0.7536, 0.7741, 0.8293], ["O", 0.5242, 0.1352, 0.7632], ["Y", 0.2949, 0.4081, 0.6837], ["Y", 0.6526, 0.0711, 0.82], ["O", 0.0036, 0.5761, 0.6194], ["O", 0.57, 0.3456, 0.4847], ["Y", 0.7702, 0.493, 0.8047], ["Y", 0.1557, 0.8989, 0.3786], ["O", 0.8842, 0.6249, 0.7156], ["Ti", 0.487, 0.526, 0.2941], ["O", 0.1368, 0.6753, 0.5121], ["Y", 0.6541, 0.1998, 0.4458], ["O", 0.3378, 0.2356, 0.7071], ["O", 0.3826, 0.5752, 0.3364], ["O", 0.8277, 0.347, 0.665], ["O", 0.7136, 0.0171, 0.4879], ["O", 0.5584, 0.8764, 0.2898], ["Ti", 0.3445, 0.8655, 0.7182], ["Ti", 0.8418, 0.4005, 0.5805], ["O", 0.5435, 0.5524, 0.664], ["O", 0.7849, 0.6797, 0.4007], ["Ti", 0.8723, 0.1788, 0.517], ["O", 0.8633, 0.5156, 0.5188], ["Ti", 0.2858, 0.8603, 0.5002], ["Y", 0.5321, 0.539, 0.5636], ["O", 0.7107, 0.3007, 0.8531], ["O", 0.3964, 0.5594, 0.7593], ["O", 0.4501, 0.8574, 0.7742], ["O", 0.3199, 0.5154, 0.5978], ["O", 0.1533, 0.5042, 0.2598], ["O", 0.8551, 0.6837, 0.8632], ["O", 0.4432, 0.0677, 0.511], ["Y", 0.9424, 0.2006, 0.6661], ["Ti", 0.9672, 0.0313, 0.3374], ["O", 0.5516, 0.0493, 0.3753], ["Ti", 0.6434, 0.2085, 0.695], ["O", 0.0434, 0.1792, 0.5083], ["O", 0.7274, 0.111, 0.7185], ["O", 0.2649, 0.1278, 0.8126], ["O", 0.7846, 0.9507, 0.3486], ["O", 0.3501, 0.3644, 0.5146], ["O", 0.216, 0.3191, 0.3894], ["O", 0.9831, 0.3397, 0.573], ["O", 0.7852, 0.8904, 0.6846], ["Ti", 0.0072, 0.5345, 0.703], ["O", 0.4972, 0.4237, 0.3776], ["H", 0.3821, 0.6017, 0.2225], ["H", 0.5323, 0.7931, 0.2658], ["H", 0.6556, 0.9105, 0.3059], ["H", 0.9308, 0.5772, 0.2284], ["H", 0.4022, 0.9536, 0.8774], ["H", 0.9071, 0.1031, 0.8399], ["H", 0.6374, 0.27, 0.8822], ["H", 0.931, 0.7142, 0.8911]]}, "structure_after_r2scan": {"lattice_angstrom": [[10.97, 0.0, 0.0], [-5.485, 9.5, 0.0], [0.0, 0.0, 23.007]], "sites_fractional": [["W", 0.1829, 0.7416, 0.0545], ["S", 0.8503, 0.4097, 0.9858], ["S", 0.8497, 0.4084, 0.1223], ["W", 0.3487, 0.0747, 0.0537], ["S", 0.0163, 0.7414, 0.9864], ["S", 0.016, 0.7428, 0.1223], ["W", 0.1827, 0.2417, 0.0533], ["S", 0.849, 0.908, 0.9846], ["S", 0.8489, 0.9088, 0.1214], ["W", 0.35, 0.5759, 0.0535], ["S", 0.0167, 0.2429, 0.9851], ["S", 0.0161, 0.2412, 0.1218], ["W", 0.516, 0.9101, 0.0527], ["S", 0.1828, 0.5754, 0.9856], ["S", 0.1837, 0.5752, 0.1221], ["W", 0.5162, 0.4084, 0.0545], ["S", 0.1828, 0.0751, 0.985], ["S", 0.1822, 0.0754, 0.1219], ["W", 0.6822, 0.7419, 0.0533], ["S", 0.3513, 0.409, 0.9858], ["S", 0.3481, 0.4077, 0.1217], ["W", 0.8497, 0.0757, 0.0531], ["S", 0.5156, 0.743, 0.985], ["S", 0.5169, 0.7454, 0.1205], ["W", 0.683, 0.2421, 0.0536], ["S", 0.3467, 0.907, 0.9859], ["S", 0.3501, 0.909, 0.1222], ["W", 0.8488, 0.5751, 0.0544], ["S", 0.5157, 0.2421, 0.9858], ["S", 0.516, 0.2409, 0.1221], ["W", 0.0161, 0.909, 0.0535], ["S", 0.6817, 0.5736, 0.9861], ["S", 0.6824, 0.5762, 0.1225], ["W", 0.0166, 0.4085, 0.054], ["S", 0.6837, 0.0764, 0.9849], ["S", 0.6831, 0.0753, 0.1214], ["O", 0.4011, 0.7914, 0.5339], ["Ti", 0.1375, 0.0469, 0.7527], ["O", 0.6187, 0.763, 0.5767], ["O", 0.1097, 0.8624, 0.4753], ["O", 0.6808, 0.5695, 0.2917], ["Y", 0.0647, 0.3438, 0.8029], ["O", 0.9732, 0.891, 0.7786], ["Ti", 0.4213, 0.4928, 0.8304], ["O", 0.1204, 0.4773, 0.3651], ["O", 0.3069, 0.8328, 0.4221], ["Ti", 0.0586, 0.0002, 0.4906], ["O", 0.3204, 0.1217, 0.4222], ["O", 0.4957, 0.0324, 0.8824], ["Y", 0.2425, 0.6563, 0.601], ["Y", 0.0106, 0.4956, 0.4449], ["Ti", 0.118, 0.5996, 0.3086], ["O", 0.5066, 0.758, 0.411], ["Ti", 0.3867, 0.1839, 0.4936], ["O", 0.2522, 0.9543, 0.7202], ["Y", 0.3716, 0.5176, 0.4302], ["Ti", 0.1863, 0.3386, 0.5469], ["O", 0.2132, 0.8516, 0.5886], ["Y", 0.7223, 0.8244, 0.4373], ["Y", 0.2679, 0.051, 0.631], ["O", 0.6712, 0.4257, 0.6026], ["Ti", 0.1685, 0.3691, 0.3112], ["O", 0.0227, 0.189, 0.3036], ["O", 0.8987, 0.8689, 0.5298], ["O", 0.5889, 0.5947, 0.4737], ["O", 0.7563, 0.401, 0.3992], ["O", 0.2669, 0.7766, 0.3146], ["Y", 0.9875, 0.7143, 0.556], ["O", 0.1848, 0.6784, 0.7034], ["O", 0.7065, 0.6616, 0.7635], ["O", 0.1826, 0.0621, 0.3257], ["O", 0.326, 0.3287, 0.2832], ["O", 0.8241, 0.7044, 0.6248], ["O", 0.5685, 0.6453, 0.8665], ["O", 0.4425, 0.8167, 0.6577], ["Ti", 0.6533, 0.4749, 0.425], ["O", 0.2474, 0.4074, 0.8567], ["Ti", 0.4439, 0.8496, 0.3643], ["O", 0.1497, 0.2324, 0.6202], ["O", 0.9923, 0.9822, 0.4151], ["O", 0.5057, 0.0952, 0.639], ["O", 0.0851, 0.1848, 0.7449], ["Ti", 0.4334, 0.221, 0.7735], ["O", 0.189, 0.4558, 0.4882], ["O", 0.7102, 0.8897, 0.807], ["O", 0.9554, 0.8324, 0.3116], ["O", 0.5054, 0.3814, 0.8189], ["O", 0.0155, 0.6456, 0.37], ["O", 0.9568, 0.4647, 0.7798], ["O", 0.8848, 0.2655, 0.4524], ["Ti", 0.7905, 0.8574, 0.6004], ["Y", 0.5729, 0.9728, 0.5753], ["Ti", 0.8985, 0.8008, 0.7077], ["O", 0.8845, 0.1622, 0.8393], ["O", 0.6356, 0.3634, 0.7241], ["Y", 0.5661, 0.758, 0.7256], ["O", 0.4787, 0.6009, 0.2269], ["O", 0.8132, 0.0391, 0.5945], ["O", 0.0478, 0.952, 0.6719], ["O", 0.7229, 0.208, 0.5469], ["O", 0.2223, 0.0855, 0.5394], ["Ti", 0.6935, 0.5129, 0.6699], ["O", 0.9464, 0.5737, 0.2691], ["Ti", 0.8532, 0.6476, 0.3261], ["Ti", 0.3101, 0.2285, 0.3562], ["O", 0.0924, 0.4064, 0.7006], ["Ti", 0.7385, 0.7541, 0.8321], ["O", 0.5173, 0.1151, 0.7592], ["Y", 0.2918, 0.3915, 0.6837], ["Y", 0.6447, 0.0556, 0.8187], ["O", 0.0017, 0.5609, 0.6182], ["O", 0.5703, 0.3263, 0.4821], ["Y", 0.7718, 0.4849, 0.8035], ["Y", 0.1532, 0.8794, 0.3775], ["O", 0.8813, 0.6121, 0.7146], ["Ti", 0.4867, 0.5074, 0.2924], ["O", 0.1371, 0.6582, 0.5125], ["Y", 0.6558, 0.1835, 0.4441], ["O", 0.338, 0.2211, 0.7067], ["O", 0.3815, 0.5563, 0.3348], ["O", 0.8264, 0.3308, 0.6634], ["O", 0.7133, 0.0029, 0.4866], ["O", 0.5545, 0.8555, 0.2891], ["Ti", 0.3444, 0.8538, 0.7174], ["Ti", 0.842, 0.3855, 0.5794], ["O", 0.5423, 0.5379, 0.6637], ["O", 0.7856, 0.6629, 0.4001], ["Ti", 0.8724, 0.1635, 0.5161], ["O", 0.8622, 0.4996, 0.517], ["Ti", 0.285, 0.8437, 0.5003], ["Y", 0.5326, 0.5258, 0.5635], ["O", 0.7102, 0.2897, 0.8481], ["O", 0.3919, 0.5443, 0.7588], ["O", 0.4481, 0.8433, 0.7738], ["O", 0.3179, 0.4995, 0.5971], ["O", 0.1526, 0.4851, 0.2583], ["O", 0.8485, 0.6728, 0.8645], ["O", 0.4437, 0.0504, 0.5095], ["Y", 0.9411, 0.1863, 0.6651], ["Ti", 0.9654, 0.0105, 0.3354], ["O", 0.5482, 0.0301, 0.3748], ["Ti", 0.6404, 0.1923, 0.6934], ["O", 0.0428, 0.1622, 0.5076], ["O", 0.724, 0.094, 0.7165], ["O", 0.2669, 0.1129, 0.8113], ["O", 0.7836, 0.9304, 0.3484], ["O", 0.3528, 0.3481, 0.515], ["O", 0.2164, 0.302, 0.3881], ["O", 0.9838, 0.325, 0.5717], ["O", 0.7792, 0.871, 0.6841], ["Ti", 0.0073, 0.5212, 0.7019], ["O", 0.496, 0.4065, 0.377], ["H", 0.3837, 0.581, 0.2188], ["H", 0.5283, 0.7731, 0.2644], ["H", 0.6522, 0.8898, 0.304], ["H", 0.9133, 0.5317, 0.2314], ["H", 0.3958, 0.9895, 0.8774], ["H", 0.8945, 0.0804, 0.8333], ["H", 0.6343, 0.2534, 0.8763], ["H", 0.9249, 0.707, 0.8921]]}, "definitions": "The barrier for holes is the channel's valence edge less the insulator's, and that for electrons is the insulator's conduction edge less the channel's. By our own rule, the glass's valence edge passes over one filled level for every 20 anions, which in oxides usually puts it 0.2 to 0.7 eV under the highest, and with nitrogen can put it further. Its conduction edge passes over up to as many empty levels that are spread over fewer than ten atoms.", "run_times": ["r²SCAN and HSE06 on the channel in our DFT code, 2 runs (3 to 12 atoms): 22 to 28 s each on 16 vCPUs (AMD EPYC, Intel Xeon).", "melt, quench and vibrations of the glass with PET-MAD, 6 runs (98 atoms): 1,936 to 2,183 s each on 4 vCPUs (AMD EPYC).", "r²SCAN relaxation of the glass in our DFT code, 6 runs (98 atoms): 217 to 572 s each on 16 vCPUs (AMD EPYC, Intel Xeon).", "levels of the glass in our DFT code, once with HSE06 and twice with dielectric-dependent PBE0, 6 runs (98 atoms): 278 to 451 s each on 16 vCPUs (AMD EPYC).", "melt and quench of the film with PET-MAD, 16 runs (124 atoms): 1,839 to 3,782 s each on 4 vCPUs (AMD EPYC).", "relaxation of the sheet on the film with PET-MAD and D3, 16 runs (160 atoms): 332 to 733 s each on 4 vCPUs (AMD EPYC, Intel Xeon).", "r²SCAN+rVV10 relaxation of the stack in our DFT code, 16 runs (160 atoms): 65 to 120 s each on 16 vCPUs (AMD EPYC, Intel Xeon)."]}